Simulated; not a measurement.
{"film": "amorphous Ga–Zn oxide (Ga:Zn = 1:1)", "defect": "one added H", "method": "Plane-wave PAW DFT in VASP 6.6.1, with the potentials In_d, Ga_d_GW, Zn, O and H, at 450 eV, in a periodic amorphous cell of about 72 metal atoms, made self-consistent at the one k-point (¼, ¼, ¼). Each run begins with a rough one in PBEsol, which in a charged cell gives a BRMIX warning, as it starts from neutral atoms. Every run is a single point at a structure that r²SCAN relaxed in our DFT code, in a cell that a learned potential had quenched. A defect's structure is a minimum from a search about one site. It needn't be the lowest there, nor its charge the stable one. The cell has one defect for about 100 O, and a uniform background cancels any charge. Its O are matched to the perfect film's by the least movement, which also names any vacant site, and a distance from the defect is from the nearest of that site and its H. r²SCAN and LAK are meta-GGAs, and HSE06 is a screened hybrid. A shift is a core electron's binding energy, as XPS sees it, less its element's mean in the perfect cell. An initial-state shift has no hole, and is that of the depth of r²SCAN's 1s level, for the metals too. A shift with the hole comes from the cost in total energy of taking an electron from one atom's O 1s, In 3d, Ga 2p or Zn 2p shell and out of the cell, while the valence electrons relax, without spin, and the atoms and the other core electrons are held. That cost less the 1s level's depth is set against its mean over eight O, or two atoms of that metal, drawn at random from the perfect cell, and the difference is added to the initial-state shift. A defect's cell is aligned with the perfect one on the levels of the half of the atoms that lie furthest from the defect. The atoms described are any hydroxyl's O, the nearest metal to any H on metal and, where electrons are trapped, the nearby metal or pair of metals whose spheres gain most s electrons in r²SCAN. Beside an H, those must also match the metals that hold the electrons in our DFT code. If that leaves no O or no metal, the most changed one is added, which is that within 4 Å whose 1s level the defect moves most, up or down. In, Ga and Zn count as bonded to O within 2.65, 2.35 and 2.5 Å, and to H within 2.45, 2.2 and 2.25, and H to O within 1.3.", "film's_making": "The film is modelled by 8 cubic, periodic and stoichiometric cells of 162 atoms, with no surface and no hydrogen of their own. A learned potential cooled each from a melt, at 10 K/ps from 1,900 to 700 K, at no pressure. r²SCAN relaxed the cells to zero pressure, though a cube keeps a shear stress of about 1 GPa, and aged them: it put a vacancy (neutral, and +2) or a proton at each O, or a hydride beside each metal atom, relaxed, undid that and relaxed again, and kept any form that was over 0.04 eV lower with no O–O or metal–metal bond. A wider search can still find lower ones. A sputtered or ALD film isn't made so, and its structure may differ.", "known_errors": "An initial-state shift can have the wrong sign beside a defect: in our first 450 or so defects, r²SCAN's hole added 0.4 to 1.0 eV at a hydroxyl, and took 0.3 to 1.0 eV from a metal with trapped electrons, 0.2 ± 0.1 from a hydride's metal and 0.1 ± 0.2 from an O beside a vacancy. Beside a charged defect that was alone, with no free carriers, the shifts would be roughly 0.2 eV higher for each positive charge and lower for each negative one, which can be 100% of them, and that isn't added. The few drawn atoms leave the zero of the shifts with a hole unsure by about 0.04 eV, or 8% of a shift of 0.5 eV. In five defects' cells, a cutoff of 600 eV or four k-points moved r²SCAN's shifts by at most 0.01 eV, or 2% of their mean size. Between gases, such shifts were within about 5% of those of PySCF with all electrons, though each metal had only two or three gases. No larger cell was tried, and no second code has repeated a film.", "lab_check": "Against hydroxyls' measured O 1s shifts in eight crystalline hydroxides and oxyhydroxides, r²SCAN's were 14% (0.16 eV) off on average, mostly too small, which passes our bar of 25%. LAK's and HSE06's were 12% off. In amorphous InGaZnO₄, ZnGa₂O₄ and ZnAl₂O₄, seven separations of O 1s from a metal's line, less the same in that metal's own oxide, were 92% (0.23 eV) off in r²SCAN, which misses that bar, though the sources themselves scatter by 0.1 to 0.3 eV. The shifts of metal–metal bonds in GaSe and InSe had the right sign and were 33% too small, but are too few for a test. No shift at a vacancy or a hydride was checked.", "series": "XPS shifts: added H atoms in amorphous Ga–Zn oxide (Ga:Zn = 1:1)", "cell": {"name": "cell 8, site 138", "atoms_with_no_defect": "Ga36 Zn36 O90", "side_Å": 12.65, "film's_density_g/cm³": 5.17}, "charge": "+1", "hydrogen_is": "a hydroxyl", "atoms_within_4_Å_of_the_defect_or_described_below,_by_their_numbers_in_this_cell,_xyz_in_Å": "H 162: 0.00 0.00 0.00; O 133: 0.77 0.20 0.57; O 87: -1.21 -0.74 -1.26; Zn 50: 0.04 0.67 2.33; Zn 68: 1.68 -1.71 0.44; Zn 54: 2.34 1.13 -0.34; Ga 0: 0.19 -1.07 -2.48; Zn 39: -2.34 0.91 -1.12; O 120: 1.48 -1.95 -1.54; O 122: -2.77 0.93 0.73; O 103: 0.23 -2.80 1.13; O 154: -1.38 -0.58 2.73; O 150: 1.43 2.45 -1.33; Ga 21: -0.11 3.21 -0.79; Ga 11: -2.31 -2.23 -1.04; O 113: -1.44 2.48 -1.89; Ga 10: -2.91 -0.61 1.76; O 138: 0.85 0.42 -3.39; O 104: -0.79 3.40 0.86; O 126: 2.68 -1.27 2.20; O 158: 3.36 0.28 -1.75; O 149: -0.91 2.22 3.09; Zn 61: -2.44 2.60 1.71; O 161: -3.28 -2.14 0.58", "about_this_form": ["The film doesn't go back once this defect is undone, so its changes include a lasting rearrangement."], "atoms": [{"line": "O 1s of atom 133", "is": "a hydroxyl's O", "neighbours_(and_how_many_O_each_metal_has)": "Zn at 1.96 Å (4 O), Zn at 2.04 Å (4 O), Zn at 2.12 Å (4 O); H at 0.979 Å", "from_the_defect_Å": 0.98, "in_the_perfect_film": "Zn at 1.93 Å (4 O), Ga at 1.95 Å (4 O), Zn at 2.07 Å (4 O), Zn at 2.16 Å (4 O)", "moved_from_there_Å": 0.5, "initial-state_shift_in_r²SCAN_eV": 0.9, "of_which_the_change_from_the_perfect_film_eV": 0.58, "shift_with_the_hole_eV": {"r²SCAN": 1.53, "LAK": 1.64, "HSE06": 1.54}}, {"line": "Ga 2p of atom 21", "is": "the most changed metal within 4 Å", "neighbours": "O at 1.80, 1.80, 1.87 and 1.88 Å; nearest metal Zn at 2.73 Å", "from_the_defect_Å": 3.31, "in_the_perfect_film": "O at 1.80, 1.83, 1.89 and 1.95 Å; nearest metal Zn at 2.74 Å", "moved_from_there_Å": 0.99, "initial-state_shift_in_r²SCAN_eV": -0.3, "of_which_the_change_from_the_perfect_film_eV": -0.36, "shift_with_the_hole_eV": {"r²SCAN": -0.39, "LAK": -0.39, "HSE06": -0.42}}], "other_atoms_within_4_Å": {"columns": "the atom (and its neighbours), its distance from the defect in Å, its initial-state shift in r²SCAN, and the change in that from the perfect film, in eV", "rows": ["O 87 (Ga2Zn) 1.90 0.64 0.35", "Zn 50 (4 O) 2.42 0.03 -0.01", "Zn 68 (4 O) 2.44 0.13 -0.27", "Zn 54 (4 O) 2.62 -0.49 -0.12", "Ga 0 (4 O) 2.71 0.14 0.08", "Zn 39 (4 O) 2.75 0.04 0.05", "O 120 (GaZn2) 2.89 -0.25 0.04", "O 122 (GaZn2) 3.02 -0.23 -0.03", "O 103 (GaZn2) 3.03 -0.33 -0.02", "O 154 (Ga2Zn) 3.11 -0.26 -0.06", "O 150 (GaZn2) 3.14 -0.61 0.03", "Ga 11 (4 O) 3.37 0.59 0.12", "O 113 (GaZn3) 3.44 0.55 -0.10", "Ga 10 (4 O) 3.45 0.07 -0.08", "O 138 (Ga2Zn) 3.52 0.37 -0.03", "O 104 (Ga2Zn, was Ga2Zn2) 3.60 -0.22 -0.24", "O 126 (GaZn3) 3.69 0.02 -0.13", "O 158 (GaZn2) 3.80 -0.47 -0.01", "O 149 (Ga2Zn2) 3.91 0.17 -0.05", "Zn 61 (4 O) 3.95 -0.14 -0.16", "O 161 (Ga3) 3.95 1.11 0.03"]}, "initial-state_shifts_in_r²SCAN_of_the_cell's_89_O_other_than_a_hydroxyl's": {"mean_change_from_the_perfect_film_of_the_13_within_4_Å_eV": -0.02, "greatest_eV": {"here": 1.11, "at_the_same_sites_in_the_perfect_film": 1.09}, "number_over_+0.8_eV": {"here": 2, "at_the_same_sites_in_the_perfect_film": 2}}, "rough_addition_to_the_shifts_beside_the_defect_if_it_were_alone,_with_no_background_or_free_carriers,_as_a_point_charge_in_the_film's_calculated_static_permittivity_eV": 0.24, "mean_seconds_for_one_hole_on_16_vCPUs,_with_the_last_two_starting_from_r²SCAN's_orbitals": {"the start in PBEsol": 269, "r²SCAN": 331, "LAK": 336, "HSE06": 3280}, "run_times": ["r²SCAN ground state, with core levels and field gradients, in VASP, 2 runs (162 to 163 atoms): 551 to 565 s each on 16 vCPUs (AMD EPYC, Intel Xeon).", "single points with a core hole in r²SCAN, then LAK, then HSE06, in VASP, 2 runs (163 atoms): 3,051 to 5,384 s each on 16 vCPUs (AMD EPYC, Intel Xeon).", "LAK ground state, with core levels and field gradients, in VASP (163 atoms): 381 s on 16 vCPUs (Intel Xeon).", "HSE06 ground state, with core levels and field gradients, in VASP (163 atoms): 3,283 s on 16 vCPUs (AMD EPYC)."]}